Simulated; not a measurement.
{"formula": "C7H4O2SZn", "space_group": "C2/c", "property": "electric field gradients and quadrupole couplings", "method": {"name": "r²SCAN+rVV10", "program": "dft", "known_error": "In our tests on 74 crystals, 83 quadrupole couplings of various elements lay typically 10% from the measured ones, and within 25% four times in five, though small ones can be far off."}, "notes": ["The gradients are for atoms at rest. Vzz is the tensor's principal value of largest size. A coupling is the size of eQVzz/h, for the isotope's tabulated quadrupole moment Q (Stone, IAEA, INDC(NDS)-0833, 2021). A site's number counts its element's sites in the structure's order.", "Our tests had no ²H. Where water or a CH₃, NH₃ or NH₄ group turns, a measured coupling is an average, and can be far smaller.", "The remaining notes are on the crystal's structure and ground state.", "The gap in r²SCAN+rVV10 is typically 20 to 30% too narrow, by our tests."], "caution": "Some of these results are doubtful; see the notes after them.", "structure": {"cell": {"a": 27.081, "b": 7.484, "c": 6.904, "beta": 91.53}, "sites": [["Zn", "8f", 0.2192, 0.0364, 0.1378], ["H", "8f", 0.0067, 0.196, 0.4424], ["H", "8f", 0.036, 0.5121, 0.4302], ["H", "8f", 0.0668, 0.0507, 0.9145], ["H", "8f", 0.1251, 0.4268, 0.8991], ["C", "8f", 0.0456, 0.226, 0.4268], ["C", "8f", 0.0618, 0.4021, 0.4206], ["C", "8f", 0.0792, 0.087, 0.4103], ["C", "8f", 0.1117, 0.4369, 0.402], ["C", "8f", 0.1295, 0.1197, 0.3877], ["C", "8f", 0.1461, 0.2986, 0.3851], ["C", "8f", 0.1984, 0.3556, 0.3666], ["O", "8f", 0.2106, 0.4921, 0.9311], ["O", "8f", 0.2307, 0.2589, 0.288], ["S", "8f", 0.1671, 0.0749, 0.8706]], "relaxed_in": "r²SCAN+rVV10", "starting_structure": "a measured one from the Crystallography Open Database"}, "values": {"sites": {"Zn": {"Vzz_1e21_V_per_m2": 5.47, "asymmetry": 0.53, "Vzz_axis": "at 46° to its shortest bond (to O)", "isotope": "67Zn", "quadrupole_coupling_size_MHz": 16.1, "highest_NQR_line_MHz": 4.61}, "H1": {"Vzz_1e21_V_per_m2": 2.89, "asymmetry": 0.06, "isotope": "2H", "quadrupole_coupling_size_MHz": 0.2, "highest_NQR_line_MHz": 0.153}, "H2": {"Vzz_1e21_V_per_m2": 2.93, "asymmetry": 0.07, "isotope": "2H", "quadrupole_coupling_size_MHz": 0.202, "highest_NQR_line_MHz": 0.155}, "H3": {"Vzz_1e21_V_per_m2": 2.9, "asymmetry": 0.08, "isotope": "2H", "quadrupole_coupling_size_MHz": 0.2, "highest_NQR_line_MHz": 0.154}, "H4": {"Vzz_1e21_V_per_m2": 2.78, "asymmetry": 0.06, "isotope": "2H", "quadrupole_coupling_size_MHz": 0.192, "highest_NQR_line_MHz": 0.147}, "C1": {"Vzz_1e21_V_per_m2": 3.18, "asymmetry": 0.19}, "C2": {"Vzz_1e21_V_per_m2": 2.72, "asymmetry": 0.21}, "C3": {"Vzz_1e21_V_per_m2": 2.54, "asymmetry": 0.23}, "C4": {"Vzz_1e21_V_per_m2": 3.58, "asymmetry": 0.19}, "C5": {"Vzz_1e21_V_per_m2": -2.55, "asymmetry": 0.51}, "C6": {"Vzz_1e21_V_per_m2": 1.67, "asymmetry": 0.74}, "C7": {"Vzz_1e21_V_per_m2": 3.71, "asymmetry": 0.43}, "O1": {"Vzz_1e21_V_per_m2": 9.66, "asymmetry": 0.99, "isotope": "17O", "quadrupole_coupling_size_MHz": 5.98, "highest_NQR_line_MHz": 1.58}, "O2": {"Vzz_1e21_V_per_m2": 10.4, "asymmetry": 0.9, "isotope": "17O", "quadrupole_coupling_size_MHz": 6.42, "highest_NQR_line_MHz": 1.73}, "S": {"Vzz_1e21_V_per_m2": 18.5, "asymmetry": 0.46, "isotope": "33S", "quadrupole_coupling_size_MHz": 31.1, "highest_NQR_line_MHz": 16.1}}}, "ground_state": {"method": "r²SCAN+rVV10", "program": "dft", "energy_above_hull_meV_per_atom": 228, "magnetic_order": "none"}, "notes_on_the_results": {"notes": ["Where the asymmetry is near 1, Vzz's sign and axis say little."]}, "run_times": {"this_property": ["r²SCAN+rVV10 single point with electric field gradients (60 atoms, 60 k-points): 27 s on 16 vCPUs (AMD EPYC)."]}}